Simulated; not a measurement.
{"formula": "V3Fe2Pt3", "space_group": "Immm", "property": "Bader charges", "method": {"name": "r²SCAN, with Bader's analysis of the density", "program": "our DFT code", "known_error": "In our tests on over 100 crystals, our DFT code's and VASP's mean charges of an element differed by 0.01 e in the median, and by about 0.3 e at most, in perchlorates, where our DFT code's match a calculation with all the electrons."}, "notes": ["Sites are numbered by element in the order of the structure's list, and are given only where an element's atoms differ by 0.05 e or more.", "A Bader charge is not an oxidation state: in a salt it's usually smaller, and in an alloy it also counts how the atoms share the space.", "Our own script averages the atoms' charges, and gives any maximum of the density on a bond between two like atoms of a non-metal or metalloid to those atoms.", "Electrons between the atoms, as in an electride, count as an atom's unless the density has a maximum there.", "The values leave out spin–orbit coupling.", "The remaining notes are on the crystal's structure and ground state.", "r²SCAN puts the magnetic metals Cr, Fe and Co too low in energy beside many of their compounds, so one that has been made can seem unstable, most of all where that element is among its competing phases.", "r²SCAN can give a metal moments that are too large, or that the real one lacks, and can choose the wrong order.", "r²SCAN's large moments on V made several metals' volumes over 5% too large in our tests."], "values": {"mean_charges_e": {"V": 1.1, "Fe": 0.19, "Pt": -1.23}, "charges_of_unlike_sites_e": {"V1": 1.18, "V2": 1.06, "Pt1": -1.1, "Pt2": -1.29}, "mean_basin_volumes_Å3": {"V": 10.1, "Fe": 11.6, "Pt": 19.4}}, "structure": {"cell": {"a": 3.816, "b": 3.932, "c": 14.858}, "sites": [["V", "2a", 0, 0, 0], ["V", "4j", 0.5, 0, 0.3631], ["Fe", "4i", 0, 0, 0.2496], ["Pt", "2c", 0.5, 0.5, 0], ["Pt", "4j", 0.5, 0, 0.1277]], "relaxed_in": "r²SCAN", "starting_structure": "a calculated one from the Alexandria database"}, "ground_state": {"method": "r²SCAN", "program": "our DFT code", "energy_above_hull_meV_per_atom": 77, "magnetic_order": "ferrimagnetic"}, "run_times": {"this_property": ["Our DFT code, r²SCAN single point with Bader charges (8 atoms, 800 k-points, spin-polarised): 40 s on 16 vCPUs (AMD EPYC)."]}}